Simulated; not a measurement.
{"formula": "CaAl2Si2O7(OH)2·H2O", "space_group": "Cmcm", "property": "the elastic constants, and the bulk, shear and Young's moduli", "method": {"name": "small strains, starting from the crystal as relaxed in PBE", "program": "our DFT code", "run_in": "PBE", "as_run": ["Our DFT code strained the relaxed crystal, in PBE."], "in_general": "The cell is strained slightly along each independent direction, its atoms are relaxed, and the elastic constants are read from the stresses, in the ground state's own method and magnetic order. The moduli are Hill's means for a dense polycrystal at 0 K. They say how a perfect crystal gives at first, and nothing of when it yields or breaks. Our DFT code, VASP or ABINIT gives the forces and stresses, and our own scripts fit the constants to them. Outside our DFT code they also relax the atoms, and they correct VASP's stress for its cutoff."}, "notes": ["Our DFT code strained the relaxed crystal, in PBE."], "caution": "Some of these results are doubtful; see the notes after them.", "values": {"bulk_modulus_in_GPa": null, "shear_modulus_in_GPa": null, "Young's_modulus_in_GPa": null}, "structure": {"cell": {"a": 5.898, "b": 8.928, "c": 13.246}, "sites": [["Ca", "4c", 0, 0.1638, 0.25], ["Al", "8d", 0.25, 0.25, 0], ["H", "8f", 0, 0.036, 0.5635], ["H", "8f", 0, 0.1622, 0.688], ["Si", "8f", 0, 0.4822, 0.6325], ["O", "4c", 0, 0.4505, 0.25], ["O", "4c", 0, 0.8982, 0.25], ["O", "8f", 0, 0.1439, 0.5525], ["O", "8f", 0, 0.36, 0.0656], ["O", "16h", 0.2293, 0.3823, 0.6151]], "relaxed_in": "PBE", "starting_structure": "a measured one from the Crystallography Open Database"}, "notes_on_the_results": {"notes": ["Stiffness: a strain of about 1% moves atoms by up to 0.25 Å, too far for the stresses to be taken as linear in it, so there are no reliable elastic constants. The crystal is very soft along that motion, or unstable. Atoms of the site O2 move furthest, one of them roughly along a, under the strain ε₃ = −1%, ε₆ = +1.5% (x along a and y in the plane of a and b).", "A linear fit to the stresses all the same gives, in GPa, C₁₁ = 212, C₁₂ = 54.7, C₁₃ = 57.7, C₂₂ = 204, C₂₃ = 68.2, C₃₃ = 265, C₄₄ = 54.9, C₅₅ = 55.3, C₆₆ = −31.1 (atoms relaxed under strains of about 1%, x along a and y in the plane of a and b). By those the crystal would be mechanically unstable. These numbers may be far off, and don't count as results."]}, "run_times": {"this_calculation": ["Our DFT code, PBE relaxation in a fixed cell for the elastic constants, 6 runs (38 atoms, 64 k-points): from 13 s to 41 s (both of those: 6 steps) on 16 vCPUs, summing to 2.8 min."]}}